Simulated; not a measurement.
{"formula": "GdVO4", "space_group": "I4_1/amd", "property": "the elastic constants, and the bulk, shear and Young's moduli", "method": {"name": "small strains, starting from the crystal as relaxed in revPBE+D3", "program": "our DFT code", "run_in": "revPBE+D3", "as_run": ["Our DFT code strained the relaxed crystal, in revPBE+D3."], "in_general": "The cell is strained slightly along each independent direction, its atoms are relaxed, and the elastic constants are read from the stresses, in the ground state's own method and magnetic order. The moduli are Hill's means for a dense polycrystal at 0 K. They say how a perfect crystal gives at first, and nothing of when it yields or breaks. Our DFT code, VASP or ABINIT gives the forces and stresses, and our own scripts fit the constants to them. Outside our DFT code they also relax the atoms, and they correct VASP's stress for its cutoff."}, "notes": ["Our DFT code strained the relaxed crystal, in revPBE+D3."], "caution": "Some of these results are doubtful; see the notes after them.", "values": {"bulk_modulus_in_GPa": 126, "shear_modulus_in_GPa": 44, "Young's_modulus_in_GPa": 118}, "structure": {"origin_choice": 2, "cell": {"a": 7.217, "c": 6.362}, "sites": [["Gd", "4a", 0, 0.75, 0.125], ["V", "4b", 0, 0.25, 0.375], ["O", "16h", 0, 0.0662, 0.2036]], "relaxed_in": "revPBE+D3", "starting_structure": "a measured one from the Crystallography Open Database"}, "notes_on_the_results": {"notes": ["Elastic constants in GPa (atoms relaxed under strains of about 1%, x along a and y in the plane of a and b): C₁₁ = 230, C₁₂ = 43.1, C₁₃ = 79.3, C₃₃ = 283, C₄₄ = 42.1, C₆₆ = 12.1.", "A polycrystal, by Hill's mean: bulk modulus 126 GPa, shear modulus 44.0 GPa, Young's modulus 118 GPa, Poisson's ratio 0.34. The crystal is so anisotropic that the mean is only a rough guide, since Reuss's and Voigt's bounds put the shear modulus between 32.7 and 55.3 GPa."]}, "run_times": {"this_calculation": ["Our DFT code, revPBE+D3 relaxation in a fixed cell for the elastic constants, 4 runs (12 atoms, 5×5×5 k-mesh, spin-polarised): from 15 s to 50 s (both of those: 5 steps) on 16 vCPUs, summing to 99 s.", "Our DFT code, revPBE+D3 relaxation in a fixed cell for the elastic constants (12 atoms, 5×5×5 k-mesh, spin-polarised, 2 steps): 14 s on 4 vCPUs (AMD EPYC).", "Together these used 27 vCPU-minutes."]}}